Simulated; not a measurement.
{"formula": "Mg5ZnIn4", "space_group": "P4/mmm", "property": "optical response and colour of a metal", "method": {"name": "r²SCAN", "program": "dft", "known_error": "In our tests on 21 metals, its reflectance near 633 nm missed the measured one by 4 percentage points in the median, but by 19 to 28 in copper, TiN and AuAl₂, and in an earlier test by 38 in VN."}, "notes": ["The spectrum is that of independent particles, without local fields or spin–orbit coupling. The free electrons' damping isn't calculated, but taken as 0.1 eV. The transitions between bands are smeared by 0.1 eV, and their lifetimes, which would smooth peaks and dips, are left out.", "A reflectance is a flat surface's at normal incidence, and the colour is that of its mirror reflection in daylight. They and ε are means over polarisations. The film is free-standing and has that mean ε, and the sunlight is AM1.5G. The sphere is far smaller than the wavelength, and a value for a range is a mean over photon energy. The dip is the lowest clear local minimum from 390 to 750 nm, and its place is only rough.", "The lowest plasmon is taken as the first energy at which ε₁ rises through zero with an ε₂ under 2, or under 5 if that zero is sharp. The strongest peak of energy loss can lie far higher. Over 8 eV ε₁ often grazes zero, so the plasmon can be many eV wide, and another zero could have counted. Its energy hasn't been tested against measurement."], "caution": "The crystal's structure or ground state is in some doubt; see the notes after the results.", "structure": {"cell": {"a": 3.185, "c": 21.337}, "sites": [["Mg", "1a", 0, 0, 0], ["Mg", "2g", 0, 0, 0.208], ["Mg", "2g", 0, 0, 0.4181], ["Zn", "1d", 0.5, 0.5, 0.5], ["In", "2h", 0.5, 0.5, 0.104], ["In", "2h", 0.5, 0.5, 0.3118]], "relaxed_in": "r²SCAN", "starting_structure": "a calculated one from the Alexandria database"}, "values": {"unscreened_plasma_energy_of_free_electrons_eV": 8.92, "least_unscreened_plasma_energy_over_polarisations_eV": 7.97, "polarisation_of_plasmon_and_onset": "across c", "lowest_plasmon_eV": 11.57, "interband_onset_eV": null, "reflectance_percent": {"450 nm": 81, "550 nm": 86, "633 nm": 81, "650 nm": 80}, "permittivity_at_633_nm": {"ε1": -32, "ε2": 29}, "dip_in_reflectance": {"wavelength_nm": 460, "reflectance_percent": 81}, "interband_ε2": {"0.5 eV": 53, "0.75 eV": 18, "1 eV": 13, "1.25 eV": 42, "1.5 eV": 21, "2 eV": 26, "3 eV": 6.1, "5 eV": 1.2}, "plasmonic_quality_−ε1/ε2_at_633_nm": 1.1, "colour_CIELAB": {"L*": 94, "a*": -2, "b*": 1, "C*": 3}, "sunlight_absorbed_by_an_opaque_piece_percent": 16, "daylight_through_a_10_nm_film_percent": 14, "width_of_hyperbolic_range_eV": 0.0, "absorption_of_a_small_sphere_in_water_um2_per_um3": {"400 to 700 nm": 5.9, "700 to 1350 nm": 2.3}, "mean_interband_ε2_from_800_to_2500_nm": 27}, "ground_state": {"method": "r²SCAN", "program": "dft", "energy_above_hull_meV_per_atom": 24, "magnetic_order": "none"}, "notes_on_the_results": {"notes": ["The free electrons' plasma energy is 8.92 eV (9.4 across c and 8.0 along c). The plasmon is given for light polarised across c, where the crystal conducts best. With the transitions between bands, the lowest plasmon lies at 11.57 eV, where that polarisation's ε₁ rises through zero and ε₂, with the free electrons' part, is 0.13.", "Up to 8 eV, the mean ε₂ of the transitions between bands has local peaks of 43 at 1.2 eV and 33 at 1.8 eV. For light polarised across c, the ε₂ of the transitions between bands is already over 1 at 0.3 eV, the lowest energy that is looked at, so no onset is given. A clear window, in which it stays under 1 just above the plasmon, is looked for only where the plasmon lies under 5 eV.", "At 633 nm, depending on the polarisation, it reflects 84% across c and 75% along c, a contrast of 8 points by the unrounded values.", "Between 0.5 and 5 eV, a small sphere of it in water absorbs with its most prominent peak at 3.76 eV, where its cross-section for each volume is 30 μm² per μm³ and ε is −7.4 + 5.5i for the polarisation that absorbs most. By 5 eV that cross-section has risen further, to 102. The sphere's plasmon needs ε₁ near −3.5 and a small ε₂.", "From 1.55 eV to 1.62 eV, ε₁ is negative for one polarisation and positive for another. But to count as hyperbolic it has to be larger in size than ε₂ in both, and no such range is 0.05 eV wide. Within that stretch it comes nearest at 1.60 eV, where ε is −36 + 25i across c and 2.2 + 31i along c.", "The remaining notes are on the crystal's structure and ground state.", "The crystal's relaxation moved far from the starting structure."]}, "run_times": {"this_property": ["r²SCAN single point with independent-particle optics (10 atoms, 288 k-points, 144-point k-mesh for the optics, 123 bands, k·p interpolation between the k-points): 1.8 min on 4 vCPUs (Intel Xeon)."]}}